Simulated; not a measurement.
{"step": "Al(CH3CH(CH2)CH3)3Cl* → Al(CH3CH(CH2)CH3)3* + Cl*", "abbreviations": {"CH3CH(CH2)CH3": "isobutyl, C4H9"}, "face": "RuAl(110)", "about": "Part of a network of reactions for the thermal atomic layer deposition of RuAl on itself. The slab was cut from the crystal at rev-vdW-DF2's lattice (a = 2.993 Å), and is 6.3 Å thick, with its lowest 50% of atoms held and Al and Ru outermost. In rev-vdW-DF2 its surface energy is 42% above that of the lowest face that was tried, (100), at chemical potentials midway between those of the film's equilibria with its two neighbouring solids. In rev-vdW-DF2's tests of this slab with Cl, CO and an adatom, a finer k-mesh than the energies' moved an energy of adsorption by up to 0.007 eV (0.4%), a wider cell (where the site was the same) by 0.01 eV (0.6%), and more held layers by 0.05 eV (2.7%), where the percentages are of those energies' mean size. The clean slab has no moment in rev-vdW-DF2, but r²SCAN+rVV10 has a magnetic state that is 1 meV an atom lower, which isn't used.", "method": "Plane-wave PAW DFT in our DFT code. rev-vdW-DF2 made the structures and vibrations, from starts that learned potentials proposed, and r²SCAN+rVV10, optB88-vdW and RPBE are single points on those structures. optB88-vdW is close kin to rev-vdW-DF2, so their agreement shows little, and RPBE has no dispersion, so it binds large fragments too weakly. A star marks what is adsorbed. Each fragment is alone in its cell on a clean face, where a film that grows is crowded and rough. Energies are electronic, with no zero-point energy unless they say so. The slab is Al56Ru56, with its lowest 56 atoms held, in a cell of 1.77 nm² by 27.5 Å, with a dipole correction. Its k-mesh is 2×2 shifted for structures and 3×3 shifted for energies, which are extrapolated from a Gaussian smearing of 0.2 eV. Each energy had a search for lower electronic states. rev-vdW-DF2's also tested for a magnet, and the other methods have spin only where it found one. Wavenumbers are with the slab held still, so by the reduced mass the stretch of a bond to one of its atoms is too low, by up to about half where that atom is much the lighter. Reactants and products are each at their lowest found, and apart, from runs that aren't among those timed here. For a metal complex that any cycle doses, a whole silane, H2, O2, O3 and N2O, that is only among the forms in which it lands from the gas. Atoms count as bonded within 1.22 times the sum of their covalent radii plus 0.1 Å, and hollows of different stacking aren't told apart.", "search": "The learned potential PET-MAD began 18 scans and 40 guesses with the bonds half made, and refined the lowest, which it also tried at 24 other places. Another learned potential climbed from 32 copies of the lowest tops. DFT tried 4 of the lowest paths, and a lower one may exist. Moves between sites and conformers are taken to be faster than the step. One calculator jumped between all these structures, which is the likely cause of any warning on its trajectory's energy.", "known_errors": ["Against 15 barriers of small molecules on Ru, Rh, Ir and NiAl, derived from measurements (three are those of functionals that match molecular beams, one of them RPBE), the mean absolute error was 0.41 eV (46% of the mean size) in rev-vdW-DF2, 0.50 (55%) in r²SCAN+rVV10, 0.35 (39%) in optB88-vdW and 0.16 (18%) in RPBE. On average rev-vdW-DF2 put the 7 from the gas 0.56 eV (77%) too low, the 5 splittings on the surface 0.29 eV (31%) too low and the 3 recombinations 0.28 eV (22%) too high. In rev-vdW-DF2, 29 differences between them of over 0.2 eV (0.87 on average) were 58% off, and 86% had the right sign. So rev-vdW-DF2 missed our pass mark (0.2 eV and 25%, with differences under 50% off and 85% right in sign). RPBE met it. Trends between faces are barely tested. No measured case had a halogen, a precursor or a large ligand, or was on Mo or a silicide.", "In all 26 whole reactions that were checked against tabulated enthalpies (of metal halides, carbonyls and RuO₄), all four methods put the way from the gaseous precursor to the film too far uphill, by a mean 1.6 to 1.9 eV a molecule (47% to 57% of the mean size). Their spread doesn't show this error, and how it's shared among the steps is unknown.", "A random 162 steps were searched again on PET-MAD alone, about three times as hard and from another seed. In rev-vdW-DF2 its top was over 0.1 eV lower (about 14% of a typical barrier) in 24, and that much higher in 11. Only 10 of the lower ones were converged saddles that lead to the products, and those were at most 0.5 eV lower.", "As a test of the program alone, VASP made r²SCAN+rVV10 single points on the same structures for 1099 steps of smaller fragments without spin. Its barriers differed from our DFT code's by a mean 0.004 eV (0.6% of their mean size), and by at most 0.03."], "outcome": "The top is a saddle that was converged on DFT's forces, with a negative curvature along its mode. DFT relaxations from its two sides gave the structures before and after it. Those could stop at 0.05 eV/Å, so either may be a shelf and no true minimum.", "top_above_the_reactants_eV": {"rev-vdW-DF2": 0.45, "r²SCAN+rVV10": 0.41, "optB88-vdW": 0.49, "RPBE": 0.66, "range": "0.25 eV, 50% of their mean size (0.08 eV without RPBE)"}, "reaction_energy_eV": {"rev-vdW-DF2": -0.92, "r²SCAN+rVV10": -1.08, "optB88-vdW": -0.71, "RPBE": -0.5, "range": "0.58 eV, 72% of their mean size (0.37 eV without RPBE)", "signs": "agree"}, "rates": {"about": "By transition-state theory, at kT/h over the highest in free energy of the top and the two sides, with no tunnelling, diffusion or count of equivalent paths. Where two fragments meet, a constant is per site, and is to be multiplied by both coverages. The adsorbate's atoms vibrate harmonically on a rigid slab, with imaginary modes and those under 50 cm⁻¹ raised to that, which understates the entropy of what is loosely bound.", "°C": [200, 300, 400], "forward": {"rev-vdW-DF2_zero_point_change_to_the_top_eV": -0.02, "rev-vdW-DF2_prefactor_over_the_top_at_300_°C_per_s": "7.6e+12", "log10_rate_constant_per_s": {"rev-vdW-DF2": [8.3, 9.2, 9.7], "r²SCAN+rVV10": [8.7, 9.5, 10.0], "optB88-vdW": [7.9, 8.8, 9.4], "RPBE": [6.1, 7.3, 8.2], "range": [2.6, 2.2, 1.8], "range_without_RPBE": [0.8, 0.7, 0.6]}}, "backward": {"rev-vdW-DF2_zero_point_change_to_the_top_eV": 0.0, "rev-vdW-DF2_prefactor_over_the_top_at_300_°C_per_s": "1.7e+13", "log10_rate_constant_per_s": {"rev-vdW-DF2": [-1.3, 1.3, 3.1], "r²SCAN+rVV10": [-2.7, 0.1, 2.1], "optB88-vdW": [0.5, 2.8, 4.3], "RPBE": [0.9, 3.1, 4.6], "range": [3.6, 3.0, 2.5], "range_without_RPBE": [3.2, 2.7, 2.2]}}}, "in_rev-vdW-DF2": {"apart": {"Al(CH3CH(CH2)CH3)3Cl*": "Cl to 1 Ru", "Al(CH3CH(CH2)CH3)3*": "Al to 1 Al and 2 Ru; C to 1 Ru; H to 1 Ru", "Cl*": "Cl to 1 Al and 2 Ru"}, "along_the_path": {"before": {"eV_against_the_top_on_the_structures_mesh": -0.4, "parting_Al1–Cl41_Å": 2.34, "bonded": "C to 1 Ru; Cl to 1 Ru"}, "top": {"eV_against_the_top_on_the_structures_mesh": 0.0, "parting_Al1–Cl41_Å": 2.91, "bonded": "C to 1 Ru; Cl to 2 Ru"}, "after": {"eV_against_the_top_on_the_structures_mesh": -0.05, "parting_Al1–Cl41_Å": 3.32, "bonded": "C to 1 Ru; Cl to 2 Ru"}}, "at_the_top": {"bonds_to_the_slab_Å": {"C28–Ru(s)": [2.52], "Cl41–Ru(s)": [2.45, 2.79]}, "own_bonds_Å": {"Al1–C2": 1.99, "C2–C5": 1.55, "C5–C7": 1.53, "C5–C11": 1.53, "Al1–C15": 1.99, "C15–C18": 1.54, "C18–C20": 1.53, "C18–C24": 1.53, "Al1–C28": 2.03, "C28–C31": 1.54, "C31–C33": 1.53, "C31–C37": 1.53}, "bader_charge_e": -0.58, "bader_charges_e": {"Al1": 2.21, "C2": -0.66, "C5": 0.08, "C7": 0.02, "C11": 0.01, "C15": -0.66, "C18": 0.09, "C20": -0.01, "C24": 0.01, "C28": -0.68, "C31": 0.08, "C33": 0.02, "C37": 0.02, "Cl41": -0.62}, "work_function_eV": {"clean": 4.91, "with_it": 4.44}, "d_band_centre_of_the_bonded_atoms_when_clean_eV": -0.83, "largest_move_of_a_slab_atom_Å": 0.12, "wavenumbers_cm-1": "100i 30 32 49 52 63 71 86 90 96 105 108 117 121 127 136 151 164 190 213 217 253 256 264 279 285 296 330 340 363 376 381 388 413 447 487 524 556 603 625 653 738 771 786 806 854 884 887 897 931 933 937 940 942 947 969 1003 1012 1022 1046 1095 1129 1140 1152 1154 1161 1165 1172 1191 1242 1267 1274 1284 1292 1298 1299 1303 1333 1347 1351 1356 1371 1380 1381 1391 1393 1408 1412 1417 1423 1432 1432 1439 1444 1447 1450 2491 2557 2563 2663 2743 2775 2821 2838 2856 2866 2916 2916 2920 2925 2942 2949 2959 2963 2978 2980 2984 2998 3001 3004 3006 3010 3013", "structure_Å": "Al1 0.00 0.00 3.58; C2 1.36 -1.15 4.47; H3 2.18 -0.56 4.91; H4 0.79 -1.55 5.34; C5 1.93 -2.33 3.65; H6 1.25 -2.56 2.80; C7 2.05 -3.63 4.47; H8 2.45 -4.44 3.85; H9 2.72 -3.48 5.33; H10 1.07 -3.95 4.85; C11 3.29 -1.97 3.05; H12 3.28 -0.97 2.60; H13 4.08 -1.99 3.81; H14 3.58 -2.73 2.27; C15 -0.63 1.67 4.46; H16 -1.15 1.21 5.34; H17 0.27 2.13 4.89; C18 -1.55 2.80 3.94; H19 -1.81 3.43 4.81; C20 -0.85 3.75 2.96; H21 -0.68 3.22 1.98; H22 -1.45 4.65 2.80; H23 0.15 4.06 3.31; C24 -2.88 2.32 3.36; H25 -2.72 1.78 2.39; H26 -3.55 3.17 3.15; H27 -3.40 1.63 4.04; C28 -1.33 -1.12 2.53; H29 -1.84 -0.33 1.93; H30 -0.59 -1.72 1.91; C31 -2.38 -2.09 3.10; H32 -2.95 -2.52 2.21; C33 -3.42 -1.38 3.96; H34 -3.93 -0.58 3.39; H35 -4.18 -2.09 4.32; H36 -2.95 -0.92 4.84; C37 -1.74 -3.27 3.82; H38 -1.01 -3.79 3.17; H39 -2.51 -4.01 4.12; H40 -1.21 -2.94 4.72; Cl41 2.08 1.49 2.19; Ru(s) -1.15 -1.19 0.02; Ru(s) 3.74 2.24 0.07; Ru(s) 1.40 0.59 0.02"}}, "notes": ["Whatever has over nine atoms other than H is in a wider cell than the rest. Each energy is taken against its own cell's clean slab."], "run_times": ["a search for a fragment's poses with the learned potential PET-MAD (153 atoms): 2,086 s on 16 vCPUs (AMD EPYC).", "a search for a step's saddles with the learned potential PET-MAD (153 atoms): 2,712 s on 16 vCPUs (AMD EPYC).", "rev-vdW-DF2 search for a saddle and its ends in our DFT code, with the learned potential PET-MAD choosing the steps, 2 runs (153 atoms): 1,042 to 1,344 s each on 16 vCPUs (AMD EPYC).", "rev-vdW-DF2 relaxation of a slab in our DFT code (112 atoms): 59 s on 16 vCPUs (Intel Xeon).", "rev-vdW-DF2 single point on a slab in our DFT code, with a search for lower electronic states, 3 runs (112 to 153 atoms): 66 to 1,256 s each on 16 vCPUs (AMD EPYC, Intel Xeon).", "r²SCAN+rVV10 single point on a slab in our DFT code, with a search for lower electronic states, 2 runs (112 to 153 atoms): 235 to 364 s each on 16 vCPUs (AMD EPYC).", "optB88-vdW single point on a slab in our DFT code, with a search for lower electronic states, 2 runs (112 to 153 atoms): 145 to 390 s each on 16 vCPUs (Intel Xeon).", "RPBE single point on a slab in our DFT code, with a search for lower electronic states, 2 runs (112 to 153 atoms): 84 to 183 s each on 16 vCPUs (Intel Xeon).", "searches for saddles and their ends with a learned potential, and not DFT (153 atoms): 31 s on one shared H100.", "rev-vdW-DF2 force constants of an adsorbate by finite differences in our DFT code, 7 runs (153 atoms): 946 to 2,487 s each on 16 vCPUs (AMD EPYC, Intel Xeon)."]}